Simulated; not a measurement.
{"formula": "SrHfF6", "space_group": "P2_1/c", "property": "large polarons", "method": {"name": "r²SCAN, by Fröhlich's model and Feynman's solution of it, from the band masses, the Born charges and the vibrations at Γ", "program": "dft", "known_error": "In our tests on six simple semiconductors and halides, the electrons' coupling lay within 20% of the value that follows from measurements in five (listed by Devreese, arXiv:cond-mat/0004497) and was half of it in CuCl (whose measured phonon we took from memory), and holes, edges of d or f bands and compounds of Pb, Bi or Po weren't tested."}, "notes": ["Spin–orbit coupling is left out. Where an edge is made of the levels of Hf, other than s levels, it can change that carrier's mass severalfold, and the other values change with the mass.", "Masses are in electron masses, at the polar phonons' energy from each band edge, and α is the Fröhlich coupling. The model leaves out short-range forces, which can trap a carrier whatever its α.", "Here k is in the reciprocal vectors of the cell that is given.", "The remaining notes are on the crystal's structure and ground state.", "A real form can lie above another if it is made at high pressure or temperature. DFT can also misrank two forms, as r²SCAN puts rutile above anatase, and hcp Co above bcc.", "The gap of a halide in r²SCAN is typically 25 to 35% too narrow, by our tests."], "values": {"electron_frohlich_coupling": 5.15, "electron_polaron_binding_meV": 229, "electron_polaron_mass_m_e": 2.8, "hole_frohlich_coupling": null, "hole_polaron_binding_meV": null, "hole_polaron_mass_m_e": null, "mean_longitudinal_polar_phonon_meV": 41}, "structure": {"cell": {"a": 5.983, "b": 6.031, "c": 14.378, "beta": 99.05}, "sites": [["Sr", "4e", 0.1498, 0.0975, 0.1384], ["Hf", "4e", 0.3248, 0.1363, 0.4021], ["F", "4e", 0.1031, 0.6041, 0.911], ["F", "4e", 0.1079, 0.2115, 0.7935], ["F", "4e", 0.1347, 0.1383, 0.9619], ["F", "4e", 0.405, 0.4988, 0.7836], ["F", "4e", 0.4127, 0.1067, 0.5534], ["F", "4e", 0.4281, 0.644, 0.5916]], "relaxed_in": "r²SCAN", "starting_structure": "a measured one from the Crystallography Open Database"}, "ground_state": {"method": "r²SCAN", "program": "dft", "energy_above_hull_meV_per_atom": 15, "magnetic_order": "none"}, "notes_on_the_results": {"notes": ["ε∞ is 2.12 and ε₀ is 7.23, and 1/ε∞ − 1/ε₀, as a mean over directions, is 0.333. The longitudinal polar modes that screen most lie between 15 and 73 meV. One mean stands for them only roughly.", "Electrons, at Γ: the conductivity mass is 0.66, and α uses ⟨√m⟩² = 0.66. Summed over the polar modes, α is 5.15, and with a mean phonon of 41 meV the length √(ħ/2mω) is 11.8 Å. The polaron is bound by 229 meV, and its mass is 2.8.", "Holes, at the zone-boundary point k = (0.5, 0, 0): their bands are flat in some direction, so they have no mass, and the model doesn't apply.", "The remaining notes are on the crystal's structure and ground state.", "The crystal lies 15 meV per atom above another structure of this formula, one from OQMD in space group Cmme."]}, "run_times": {"this_property": ["r²SCAN DFPT Γ-point phonons, permittivity and Born charges with their ground state (32 atoms, 24 k-points, further k-points of its own for the field's response): 2.3 min on 16 vCPUs (AMD EPYC).", "r²SCAN single point with band energies, 4 runs (32 atoms, 24 k-points): from 12 s (bands at 15 k-points) to 46 s (bands at 105 k-points) on 16 vCPUs (AMD EPYC), summing to 1.9 min.", "Together these used 66 vCPU-minutes."]}}